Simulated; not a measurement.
{"formula": "LiBaF3", "space_group": "Pm-3m", "property": "refractive index and optical absorption", "method": {"name": "r²SCAN by independent particles, moved to HSE06's gap, without excitons, local fields, phonons or spin–orbit coupling", "program": "dft", "known_error": "In our tests on 54 crystals with direct gaps over 1.2 eV, it missed the refractive index measured below the gap by 3% on average, while Abbe numbers were about a quarter too high, and absorption near the edge was often only half the measured."}, "notes": ["The onsets rest on HSE06's gap, which is too narrow in such halides, and leave out excitons, which lower a real edge and so take back part of that error. In our tests on five, that gap lay from 1.5 eV under the measured edge of absorption to 0.3 above it.", "The remaining notes are on the crystal's structure and ground state.", "The gap of a halide in r²SCAN is typically 25 to 35% too narrow, by our tests."], "values": {"refractive_index_at_long_wavelengths": 1.56, "electronic_permittivity": 2.43, "refractive_index_at_589_nm": 1.57, "abbe_number": 97, "onset_of_direct_absorption_at_1_per_μm_eV": 9.6, "onset_above_band_gap_eV": 0.85, "onset_of_direct_absorption_at_10_per_μm_eV": 9.97, "direct_absorption_at_589_nm_per_μm": 0, "efficiency_of_an_ideal_solar_cell_0.5_μm_thick_by_direct_absorption_percent": 0.0}, "measured": ["The measured optical gap is 10.08 eV, at an unstated temperature, from the absorption edge, on a single crystal, taken here to be of the form with space group Pm-3m (Bensalah et al., Journal of Alloys and Compounds, 2002).", "The measured refractive index is 1.544, on a powder (Swanson et al., NBS Monograph 25, Section 5, 1967).", "A measured optical gap includes the effect of vibrations, which usually narrow it, by as much as 1 eV in the widest gaps. The exciton's binding lowers it too, and only some calculations include that. It can lie above a calculated one where the gap is indirect or forbidden, or where it is read from a Tauc plot, which depends on the kind of transition that is assumed.", "An index that is measured with visible or near-infrared light lies above its long-wavelength limit, and the more so the nearer the light is to the gap.", "Measured: refractive index 1.544 (at 632.8 nm).", "Measured: refractive index 1.64 (at 193 nm)."], "structure": {"cell": {"a": 3.982}, "sites": [["Li", "1a", 0, 0, 0], ["Ba", "1b", 0.5, 0.5, 0.5], ["F", "3d", 0.5, 0, 0]], "relaxed_in": "r²SCAN", "starting_structure": "a calculated one from the Materials Project"}, "ground_state": {"method": "r²SCAN", "program": "dft", "energy_above_hull_meV_per_atom": 0, "magnetic_order": "none"}, "notes_on_the_results": {"notes": ["Every transition is moved up by 1.35 eV, which makes the least direct gap 8.75 eV, as in HSE06. That is also its band gap.", "The transition across r²SCAN's least direct gap, at Γ, is forbidden or nearly so: its Kane energy 2|p|²/m is under 0.01 eV. The first transition at that point whose mean Kane energy is 1 eV or more lies 0.86 eV higher.", "Direct absorption that is under 1 per μm, but can still matter in a thick piece, begins at the least direct gap of 8.75 eV.", "Up to 16 eV, the mean ε₂, smoothed, has peaks of 4.7 at 11.8 eV and 3.9 at 13.3 eV."]}, "run_times": {"this_property": ["HSE06 single point with band energies (5 atoms, 5×5×5 k-mesh, bands at 3 k-points): 17 s on 16 vCPUs (AMD EPYC).", "r²SCAN single point with independent-particle optics, 2 runs (5 atoms, 256 k-points): 2 s (1 k-point for the optics, 17 empty bands) and 10 s (22 empty bands) on 4 vCPUs (AMD EPYC).", "Together these used 5.3 vCPU-minutes."]}}